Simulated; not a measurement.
{"material": "ZrAl₃ on Ga₂AsSb(110)", "family": "metallic compounds on III–V and II–VI semiconductors", "design": {"semiconductor": "Ga2AsSb", "face": "(110)", "contact": "ZrAl3"}, "name": "ZrAl₃ on Ga₂AsSb(110)", "semiconductor": "Ga2AsSb", "semiconductor_face": "(110)", "contact": "ZrAl3", "contact_structure": "relaxed from COD 2100751", "contact_space_group": "I4/mmm", "spin": "none, so any magnetic order is left out", "terminating_element": null, "segregated_element": null, "method": "Periodic cells of alternating semiconductor and contact, each with two interfaces and its own orientation of the contact, which takes the strain. The learned potential PET-MAD chose each cell's endings and arrangement. Our DFT code then relaxed all but the semiconductor's middle in r²SCAN (PAW, 480 eV). A barrier joins r²SCAN's Fermi level to the bulk's HSE06 band edges through the electrostatic potential in that middle, with spin–orbit coupling in the valence edge. It and the interface energy are means of the cell's two interfaces. The interface energy is against the bulk semiconductor and the strained contact, whose strain energy is the learned potential's, at the chemical potentials given, which are in the middle of any range that is left free, and against the pure element for any added atoms. That with no reservoir has each cell at the potentials that favour it least, of those that the two crystals allow with the difference between the two mixed elements held as given. A relaxation has settled once its forces are under 0.12 eV/Å and the next step promises under 0.03 eV, or once they are under 0.35 eV/Å and two steps have gained under 0.03 eV.", "check_against_measurements": {"summary": "This method failed its comparison with measurements on such contacts. Against 47 published barriers of cleanly laid contacts on III–V crystals, nearly all pure metals and two on an antimony-covered face, it was 0.30 eV off (root mean square), and 0.19 eV too low on average. The difference between two contacts on one crystal was 0.22 eV off, which is worse than the 0.17 eV of predicting none, though the difference between two semiconductors under one metal did beat that. These compounds, the ordered alloys and interface energies are unchecked. So these values are this method's, and aren't known to be a real contact's.", "properties": {}}, "notes": ["arsenic's chemical potential is against its layers as r²SCAN relaxed them, which lie much further apart than in grey arsenic", "every interface is clean and at 0 K; the search lets the outer 3 to 4 Å of each crystal mix, which for a reactive metal can take up most or all of the contact, as that may be only 11 Å thick", "the search is short and can miss the lowest arrangement, and the barriers have no image lowering or band bending", "the k-mesh is shifted to leave out the zone's centre, so states at a band's very edge aren't sampled; a negative barrier means that the Fermi level lies in the band, and its size is rough", "VASP supplied the band edges' small steps from the k-mesh to the true extrema, and the spin–orbit shift", "the two mixed elements' chemical potentials differ as the energies of formation of GaAs and GaSb do, or as nearly as the contact allows", "Ga₂AsSb is an ordered crystal, which stands for the alloy with equal parts", "a parent compound's calculated gap is 0.2 to 0.4 eV too narrow, so this crystal's is probably narrower than the real alloy's"], "caution": "Some of these results are doubtful; see the notes after them.", "electron_barrier_eV": 0.14, "hole_barrier_eV": 0.27, "hse06_band_gap_eV": 0.41, "interface_energy_J_per_m2": 0.82, "interface_energy_with_no_reservoir_J_per_m2": 1.2, "values_are": "means over the cells", "cells_without_a_result": 0, "barrier_standard_error_eV": 0.1, "barrier_standard_error_is": "from the 0.14 eV by which such a contact's cells usually scatter", "chemical_potentials_against_the_elements_eV": {"Ga": -0.2, "As": -0.63, "Sb": -0.2, "Zr": -1.06, "Al": -0.35}, "cells": [{"contact_face": "(001)", "contact_strains_percent": [4.4, -1.6], "area_angstrom2": 98.6, "formula": "Al60As26Ga53Sb29Zr24", "electron_barrier_eV": 0.14, "hole_barrier_eV": 0.28, "interface_energy_J_per_m2": 0.81, "rough_electron_barriers_at_the_semiconductors_upper_and_lower_faces_from_the_field_in_its_middle_eV": [0.19, 0.08], "k_mesh": [4, 2, 1], "largest_force_eV_per_angstrom": 0.095, "relaxation_settled": true, "thickest_mixed_layer_angstrom": 0.0, "contact_atoms": 84, "contact_atoms_over_3.6_angstrom_from_the_semiconductors": 60, "structure_from_the_learned_potential": {"lattice_angstrom": [[8.351, 0.0, 0.0], [0.0, 11.811, 0.0], [-3.612, 1.415, 42.87]], "species": ["Al", "Al", "Al", "Al", "Al", "Al", "Al", "Al", "Al", "Al", "Al", "Al", "Al", "Al", "Al", "Al", "Al", "Al", "Zr", "Zr", "Zr", "Zr", "Zr", "Zr", "As", "Sb", "Sb", "Sb", "Ga", "Ga", "Ga", "Ga", "Sb", "Sb", "Ga", "As", "As", "As", "As", "Ga", "Ga", "Ga", "Ga", "Ga", "Sb", "Ga", "Ga", "Sb", "Sb", "Sb", "As", "Ga", "As", "Ga", "As", "Ga", "As", "Ga", "Ga", "Sb", "Ga", "Sb", "Ga", "Sb", "Ga", "Sb", "As", "Ga", "As", "Ga", "As", "Ga", "As", "Ga", "Ga", "Sb", "Ga", "Sb", "Ga", "Sb", "Ga", "Sb", "As", "Ga", "As", "Ga", "As", "Ga", "As", "Ga", "Ga", "Sb", "Ga", "Sb", "Ga", "Sb", "Ga", "Sb", "As", "As", "As", "As", "Ga", "Ga", "Ga", "Ga", "Ga", "Ga", "Sb", "Sb", "Ga", "Ga", "Sb", "Sb", "As", "As", "Ga", "Ga", "As", "As", "Ga", "Ga", "Sb", "Sb", "Ga", "Ga", "Sb", "Sb", "Ga", "Ga", "Ga", "As", "Zr", "Zr", "Zr", "Zr", "Zr", "Zr", "Al", "Al", "Al", "Al", "Al", "Al", "Al", "Al", "Al", "Al", "Al", "Al", "Al", "Al", "Al", "Al", "Al", "Al", "Al", "Al", "Al", "Al", "Al", "Al", "Zr", "Zr", "Zr", "Zr", "Zr", "Zr", "Al", "Al", "Al", "Al", "Al", "Al", "Al", "Al", "Al", "Al", "Al", "Al", "Zr", "Zr", "Zr", "Zr", "Zr", "Zr", "Al", "Al", "Al", "Al", "Al", "Al"], "cartesian_positions_angstrom": [[2.087, 5.736, -16.266], [6.262, 5.759, -16.255], [2.086, 9.722, -16.246], [4.192, 7.758, -16.256], [8.332, 7.758, -16.256], [6.261, 9.707, -16.24], [-0.001, 3.767, -16.208], [4.174, 3.767, -16.208], [6.262, 1.846, -16.183], [2.087, 1.841, -16.176], [4.177, 11.694, -16.201], [-0.002, 11.694, -16.201], [2.087, 7.719, -14.382], [6.264, 7.737, -14.255], [6.265, 11.679, -14.263], [2.089, 11.667, -14.252], [6.263, 3.82, -14.195], [2.088, 3.81, -14.183], [-0.007, 5.765, -14.055], [4.182, 5.765, -14.054], [8.331, 9.725, -13.952], [4.197, 9.725, -13.951], [4.184, 1.85, -13.787], [8.344, 1.849, -13.787], [6.266, 9.368, -12.126], [2.088, 9.176, -11.982], [2.089, 6.145, -11.922], [6.266, 6.224, -11.889], [4.217, 4.223, -11.77], [8.306, 4.222, -11.771], [8.313, 11.48, -11.697], [4.2, 11.482, -11.697], [2.088, 1.712, -11.638], [6.264, 1.716, -11.62], [6.269, 9.218, -9.569], [8.341, 10.568, -9.326], [4.197, 10.568, -9.326], [4.182, 4.231, -9.292], [0.007, 4.232, -9.292], [2.094, 9.274, -9.332], [2.094, 2.924, -9.278], [6.27, 2.934, -9.258], [4.198, 5.842, -7.346], [8.334, 5.843, -7.346], [6.265, 7.468, -7.489], [8.341, 11.737, -7.201], [4.188, 11.738, -7.201], [2.09, 7.426, -7.426], [2.089, 1.41, -7.21], [6.265, 1.423, -7.197], [0.0, 10.334, -5.22], [6.264, 8.96, -5.22], [0.0, 4.429, -5.22], [6.264, 3.055, -5.22], [4.176, 10.334, -5.22], [2.088, 8.96, -5.22], [4.176, 4.429, -5.22], [2.088, 3.055, -5.22], [0.0, 11.708, -3.132], [6.264, 7.381, -3.132], [0.0, 5.803, -3.132], [6.264, 1.476, -3.132], [4.176, 11.708, -3.132], [2.088, 7.381, -3.132], [4.176, 5.803, -3.132], [2.088, 1.476, -3.132], [0.0, 10.334, -1.044], [6.264, 8.96, -1.044], [0.0, 4.429, -1.044], [6.264, 3.055, -1.044], [4.176, 10.334, -1.044], [2.088, 8.96, -1.044], [4.176, 4.429, -1.044], [2.088, 3.055, -1.044], [0.0, 11.708, 1.044], [6.264, 7.381, 1.044], [0.0, 5.803, 1.044], [6.264, 1.476, 1.044], [4.176, 11.708, 1.044], [2.088, 7.381, 1.044], [4.176, 5.803, 1.044], [2.088, 1.476, 1.044], [0.0, 10.334, 3.132], [6.264, 8.96, 3.132], [0.0, 4.429, 3.132], [6.264, 3.055, 3.132], [4.176, 10.334, 3.132], [2.088, 8.96, 3.132], [4.176, 4.429, 3.132], [2.088, 3.055, 3.132], [0.0, 11.708, 5.22], [6.264, 7.381, 5.22], [0.0, 5.803, 5.22], [6.264, 1.476, 5.22], [4.176, 11.708, 5.22], [2.088, 7.381, 5.22], [4.176, 5.803, 5.22], [2.088, 1.476, 5.22], [4.157, 4.377, 7.266], [8.337, 4.377, 7.27], [4.189, 10.368, 7.312], [0.018, 10.368, 7.313], [2.104, 9.007, 7.276], [6.281, 9.007, 7.28], [6.25, 2.997, 7.353], [2.074, 2.983, 7.372], [4.191, 5.868, 9.222], [0.021, 5.868, 9.227], [6.253, 7.406, 9.331], [2.076, 7.406, 9.326], [4.124, 11.66, 9.47], [8.305, 11.658, 9.474], [6.249, 1.436, 9.494], [2.074, 1.449, 9.55], [4.477, 4.548, 11.25], [0.264, 4.547, 11.266], [2.379, 3.289, 11.447], [6.537, 3.18, 11.443], [3.908, 10.211, 11.513], [8.1, 10.222, 11.527], [6.06, 8.84, 11.514], [1.88, 8.819, 11.517], [4.967, 1.072, 13.476], [0.703, 1.125, 13.502], [4.643, 5.264, 13.624], [0.47, 5.267, 13.637], [2.512, 7.253, 13.631], [6.691, 7.295, 13.637], [2.878, 11.083, 13.763], [7.042, 11.043, 13.788], [6.848, 3.19, 13.886], [2.587, 3.269, 13.972], [4.707, 3.239, 15.782], [0.55, 3.26, 15.813], [4.695, 7.164, 15.811], [0.513, 7.167, 15.812], [0.634, 11.137, 15.859], [4.783, 11.133, 15.871], [2.664, 9.156, 15.862], [6.84, 9.169, 15.862], [6.787, 5.204, 16.104], [6.855, 1.27, 16.15], [2.674, 1.262, 16.182], [2.614, 5.23, 16.175], [4.744, 9.141, 18.055], [0.56, 9.143, 18.055], [6.809, 7.23, 18.057], [4.757, 1.262, 18.097], [6.842, 11.067, 18.08], [2.634, 7.246, 18.069], [0.568, 1.258, 18.102], [4.731, 5.228, 18.09], [0.533, 5.237, 18.099], [2.666, 11.056, 18.091], [6.817, 3.253, 18.1], [2.65, 3.247, 18.101], [4.735, 7.192, 20.216], [4.737, 3.248, 20.234], [4.741, 11.112, 20.221], [0.557, 7.192, 20.22], [0.56, 3.248, 20.233], [0.563, 11.111, 20.222], [6.82, 5.218, 20.34], [6.828, 1.277, 20.347], [6.825, 9.149, 20.353], [2.647, 5.218, 20.338], [2.652, 1.278, 20.346], [2.649, 9.149, 20.357], [2.647, 7.172, 22.367], [2.648, 3.245, 22.37], [2.65, 11.131, 22.37], [6.822, 7.174, 22.368], [6.824, 3.244, 22.37], [6.826, 11.129, 22.37], [4.739, 9.15, 22.367], [4.736, 5.21, 22.369], [4.738, 1.28, 22.371], [0.561, 9.15, 22.368], [0.562, 5.21, 22.369], [0.563, 1.28, 22.372], [2.654, 9.155, 24.37], [2.653, 5.198, 24.403], [2.654, 1.291, 24.414], [6.829, 9.156, 24.373], [6.829, 5.196, 24.4], [6.829, 1.291, 24.414], [4.74, 7.174, 24.51], [4.74, 3.246, 24.509], [4.74, 11.13, 24.496], [0.565, 7.174, 24.509], [0.565, 3.246, 24.509], [0.566, 11.129, 24.496]]}, "structure_relaxed_in_r2scan": {"lattice_angstrom": [[8.351, 0.0, 0.0], [0.0, 11.811, 0.0], [-3.615, 1.397, 42.841]], "species": ["Al", "Al", "Al", "Al", "Al", "Al", "Al", "Al", "Al", "Al", "Al", "Al", "Al", "Al", "Al", "Al", "Al", "Al", "Zr", "Zr", "Zr", "Zr", "Zr", "Zr", "As", "Sb", "Sb", "Sb", "Ga", "Ga", "Ga", "Ga", "Sb", "Sb", "Ga", "As", "As", "As", "As", "Ga", "Ga", "Ga", "Ga", "Ga", "Sb", "Ga", "Ga", "Sb", "Sb", "Sb", "As", "Ga", "As", "Ga", "As", "Ga", "As", "Ga", "Ga", "Sb", "Ga", "Sb", "Ga", "Sb", "Ga", "Sb", "As", "Ga", "As", "Ga", "As", "Ga", "As", "Ga", "Ga", "Sb", "Ga", "Sb", "Ga", "Sb", "Ga", "Sb", "As", "Ga", "As", "Ga", "As", "Ga", "As", "Ga", "Ga", "Sb", "Ga", "Sb", "Ga", "Sb", "Ga", "Sb", "As", "As", "As", "As", "Ga", "Ga", "Ga", "Ga", "Ga", "Ga", "Sb", "Sb", "Ga", "Ga", "Sb", "Sb", "As", "As", "Ga", "Ga", "As", "As", "Ga", "Ga", "Sb", "Sb", "Ga", "Ga", "Sb", "Sb", "Ga", "Ga", "Ga", "As", "Zr", "Zr", "Zr", "Zr", "Zr", "Zr", "Al", "Al", "Al", "Al", "Al", "Al", "Al", "Al", "Al", "Al", "Al", "Al", "Al", "Al", "Al", "Al", "Al", "Al", "Al", "Al", "Al", "Al", "Al", "Al", "Zr", "Zr", "Zr", "Zr", "Zr", "Zr", "Al", "Al", "Al", "Al", "Al", "Al", "Al", "Al", "Al", "Al", "Al", "Al", "Zr", "Zr", "Zr", "Zr", "Zr", "Zr", "Al", "Al", "Al", "Al", "Al", "Al"], "cartesian_positions_angstrom": [[2.089, 5.768, -16.265], [6.265, 5.784, -16.251], [2.088, 9.694, -16.24], [4.187, 7.756, -16.239], [8.341, 7.755, -16.238], [6.264, 9.686, -16.233], [-0.004, 3.794, -16.213], [4.176, 3.794, -16.213], [6.264, 1.869, -16.206], [2.088, 1.863, -16.2], [4.177, 11.696, -16.194], [-0.002, 11.695, -16.194], [2.089, 7.71, -14.356], [6.264, 7.715, -14.265], [6.263, 11.694, -14.335], [2.088, 11.675, -14.315], [6.263, 3.826, -14.242], [2.088, 3.82, -14.243], [0.001, 5.778, -14.037], [4.174, 5.778, -14.038], [8.321, 9.705, -13.91], [4.204, 9.705, -13.91], [4.173, 1.856, -13.782], [8.353, 1.856, -13.782], [6.264, 9.257, -12.088], [2.086, 9.125, -11.96], [2.086, 6.135, -11.887], [6.261, 6.26, -11.867], [4.203, 4.211, -11.801], [8.319, 4.213, -11.801], [8.339, 11.469, -11.704], [4.18, 11.469, -11.705], [2.086, 1.677, -11.601], [6.261, 1.642, -11.58], [6.264, 9.234, -9.537], [8.34, 10.568, -9.319], [4.189, 10.568, -9.32], [4.178, 4.225, -9.302], [-0.002, 4.224, -9.302], [2.089, 9.271, -9.313], [2.088, 2.926, -9.262], [6.263, 2.926, -9.261], [4.196, 5.835, -7.358], [8.331, 5.836, -7.358], [6.264, 7.464, -7.489], [8.337, 11.743, -7.196], [4.189, 11.743, -7.196], [2.088, 7.416, -7.424], [2.087, 1.408, -7.202], [6.263, 1.427, -7.194], [0.0, 10.334, -5.22], [6.264, 8.96, -5.22], [0.0, 4.429, -5.22], [6.264, 3.055, -5.22], [4.176, 10.334, -5.22], [2.088, 8.96, -5.22], [4.176, 4.429, -5.22], [2.088, 3.055, -5.22], [0.0, 11.708, -3.132], [6.264, 7.381, -3.132], [0.0, 5.803, -3.132], [6.264, 1.476, -3.132], [4.176, 11.708, -3.132], [2.088, 7.381, -3.132], [4.176, 5.803, -3.132], [2.088, 1.476, -3.132], [0.0, 10.334, -1.044], [6.264, 8.96, -1.044], [0.0, 4.429, -1.044], [6.264, 3.055, -1.044], [4.176, 10.334, -1.044], [2.088, 8.96, -1.044], [4.176, 4.429, -1.044], [2.088, 3.055, -1.044], [0.0, 11.708, 1.044], [6.264, 7.381, 1.044], [0.0, 5.803, 1.044], [6.264, 1.476, 1.044], [4.176, 11.708, 1.044], [2.088, 7.381, 1.044], [4.176, 5.803, 1.044], [2.088, 1.476, 1.044], [0.0, 10.334, 3.132], [6.264, 8.96, 3.132], [0.0, 4.429, 3.132], [6.264, 3.055, 3.132], [4.176, 10.334, 3.132], [2.088, 8.96, 3.132], [4.176, 4.429, 3.132], [2.088, 3.055, 3.132], [0.0, 11.708, 5.22], [6.264, 7.381, 5.22], [0.0, 5.803, 5.22], [6.264, 1.476, 5.22], [4.176, 11.708, 5.22], [2.088, 7.381, 5.22], [4.176, 5.803, 5.22], [2.088, 1.476, 5.22], [4.15, 4.377, 7.263], [8.327, 4.374, 7.265], [4.205, 10.377, 7.311], [0.028, 10.374, 7.311], [2.118, 9.028, 7.273], [6.291, 9.017, 7.284], [6.24, 2.99, 7.364], [2.067, 2.988, 7.371], [4.178, 5.876, 9.214], [0.021, 5.879, 9.209], [6.244, 7.407, 9.325], [2.068, 7.419, 9.306], [4.13, 11.666, 9.47], [8.306, 11.662, 9.472], [6.256, 1.446, 9.521], [2.078, 1.448, 9.544], [4.524, 4.552, 11.233], [0.323, 4.57, 11.245], [2.423, 3.296, 11.403], [6.607, 3.198, 11.458], [3.872, 10.213, 11.514], [8.07, 10.226, 11.528], [6.027, 8.845, 11.503], [1.848, 8.813, 11.503], [4.929, 1.055, 13.485], [0.695, 1.115, 13.501], [4.654, 5.254, 13.616], [0.464, 5.266, 13.639], [2.522, 7.252, 13.63], [6.691, 7.306, 13.632], [2.863, 11.03, 13.79], [7.024, 11.003, 13.822], [6.824, 3.187, 13.891], [2.588, 3.287, 13.935], [4.666, 3.24, 15.773], [0.591, 3.251, 15.802], [4.694, 7.169, 15.791], [0.503, 7.17, 15.794], [0.624, 11.131, 15.851], [4.792, 11.122, 15.868], [2.662, 9.148, 15.864], [6.838, 9.159, 15.878], [6.785, 5.183, 16.155], [6.848, 1.292, 16.14], [2.672, 1.244, 16.223], [2.61, 5.237, 16.272], [4.747, 9.144, 18.069], [0.55, 9.141, 18.068], [6.812, 7.244, 18.068], [4.766, 1.258, 18.103], [6.84, 11.057, 18.088], [2.641, 7.274, 18.082], [0.563, 1.256, 18.103], [4.742, 5.22, 18.102], [0.531, 5.23, 18.11], [2.662, 11.031, 18.097], [6.825, 3.237, 18.118], [2.652, 3.233, 18.121], [4.739, 7.189, 20.208], [4.739, 3.241, 20.226], [4.743, 11.108, 20.211], [0.558, 7.187, 20.211], [0.565, 3.244, 20.221], [0.56, 11.105, 20.209], [6.822, 5.219, 20.32], [6.832, 1.266, 20.325], [6.825, 9.145, 20.346], [2.649, 5.219, 20.315], [2.654, 1.264, 20.326], [2.65, 9.149, 20.343], [2.648, 7.173, 22.356], [2.65, 3.241, 22.36], [2.655, 11.125, 22.369], [6.826, 7.172, 22.357], [6.826, 3.241, 22.361], [6.826, 11.126, 22.367], [4.738, 9.152, 22.364], [4.735, 5.208, 22.353], [4.74, 1.275, 22.364], [0.562, 9.153, 22.363], [0.563, 5.208, 22.353], [0.564, 1.277, 22.365], [2.651, 9.154, 24.379], [2.65, 5.199, 24.385], [2.649, 1.286, 24.414], [6.826, 9.152, 24.377], [6.825, 5.2, 24.382], [6.826, 1.287, 24.415], [4.737, 7.176, 24.51], [4.737, 3.244, 24.494], [4.736, 11.122, 24.507], [0.564, 7.176, 24.51], [0.562, 3.245, 24.495], [0.564, 11.122, 24.507]]}}, {"contact_face": "(001)", "contact_strains_percent": [4.4, -1.6], "area_angstrom2": 98.6, "formula": "Al60As24Ga55Sb28Zr24", "electron_barrier_eV": 0.15, "hole_barrier_eV": 0.26, "interface_energy_J_per_m2": 0.83, "k_mesh": [4, 2, 1], "largest_force_eV_per_angstrom": 0.044, "relaxation_settled": true, "thickest_mixed_layer_angstrom": 0.0, "contact_atoms": 84, "contact_atoms_over_3.6_angstrom_from_the_semiconductors": 60, "structure_from_the_learned_potential": {"lattice_angstrom": [[0.0, 5.905, 0.0], [-16.703, 0.0, 0.0], [8.146, 0.084, 42.808]], "species": ["Al", "Al", "Al", "Al", "Al", "Al", "Al", "Al", "Al", "Al", "Al", "Al", "Al", "Al", "Al", "Al", "Al", "Al", "Zr", "Zr", "Zr", "Zr", "Zr", "Zr", "Ga", "Ga", "Ga", "Ga", "Ga", "Sb", "Ga", "Sb", "Sb", "Sb", "As", "As", "Ga", "As", "As", "Ga", "Ga", "Ga", "Ga", "Ga", "Ga", "Ga", "Sb", "Sb", "Sb", "Sb", "As", "Ga", "As", "Ga", "As", "Ga", "As", "Ga", "Ga", "Sb", "Ga", "Sb", "Ga", "Sb", "Ga", "Sb", "As", "Ga", "As", "Ga", "As", "Ga", "As", "Ga", "Ga", "Sb", "Ga", "Sb", "Ga", "Sb", "Ga", "Sb", "As", "Ga", "As", "Ga", "As", "Ga", "As", "Ga", "Ga", "Sb", "Ga", "Sb", "Ga", "Sb", "Ga", "Sb", "As", "As", "As", "As", "Ga", "Ga", "Ga", "Ga", "Ga", "Ga", "Ga", "Ga", "Sb", "Sb", "Sb", "Sb", "As", "Ga", "Ga", "As", "Ga", "As", "Ga", "As", "Sb", "Sb", "Sb", "Ga", "Ga", "Ga", "Sb", "Ga", "Ga", "Zr", "Zr", "Zr", "Zr", "Zr", "Zr", "Al", "Al", "Al", "Al", "Al", "Al", "Al", "Al", "Al", "Al", "Al", "Al", "Al", "Al", "Al", "Al", "Al", "Al", "Al", "Al", "Al", "Al", "Al", "Al", "Zr", "Zr", "Zr", "Zr", "Zr", "Zr", "Al", "Al", "Al", "Al", "Al", "Al", "Al", "Al", "Al", "Al", "Al", "Al", "Zr", "Zr", "Zr", "Zr", "Zr", "Zr", "Al", "Al", "Al", "Al", "Al", "Al"], "cartesian_positions_angstrom": [[-6.93, 4.881, -16.116], [-9.772, 4.895, -16.106], [-4.184, 4.923, -16.116], [-6.937, 2.031, -16.099], [-15.337, 4.956, -16.088], [-9.761, 2.041, -16.088], [-1.384, 4.957, -16.092], [-4.195, 2.028, -16.091], [-15.323, 2.051, -16.081], [-12.525, 4.933, -16.073], [-1.39, 2.081, -16.085], [-12.506, 2.013, -16.063], [-8.345, 0.484, -14.372], [-2.819, 0.567, -14.26], [-13.924, 0.557, -14.19], [-5.551, 3.42, -14.03], [0.006, 3.572, -13.986], [-11.118, 3.472, -13.977], [-2.764, 3.538, -13.827], [-5.592, 0.424, -13.842], [-8.332, 3.47, -13.818], [-0.026, 0.638, -13.824], [-13.921, 3.505, -13.803], [-11.105, 0.47, -13.815], [-15.316, 5.125, -11.861], [-1.318, 4.938, -11.798], [-8.185, 5.378, -11.718], [-3.922, 5.339, -11.73], [-12.702, 5.028, -11.701], [-12.632, 1.876, -11.668], [-15.429, 1.926, -11.704], [-6.624, 1.955, -11.663], [-1.998, 1.702, -11.632], [-9.622, 1.952, -11.62], [-0.03, 4.517, -9.467], [-4.148, 4.428, -9.394], [-14.752, 2.887, -9.505], [-8.297, 4.576, -9.303], [-12.552, 4.291, -9.337], [-6.269, 3.161, -9.336], [-2.055, 3.046, -9.328], [-10.326, 3.145, -9.316], [-12.546, 5.785, -7.342], [-0.002, 5.81, -7.307], [-4.174, 5.789, -7.312], [-8.332, 5.872, -7.234], [-6.234, 1.496, -7.32], [-10.447, 1.466, -7.315], [-14.63, 1.462, -7.318], [-2.087, 1.451, -7.282], [-12.527, 4.429, -5.22], [-14.615, 3.055, -5.22], [-8.351, 4.429, -5.22], [-10.439, 3.055, -5.22], [-4.176, 4.429, -5.22], [-6.264, 3.055, -5.22], [-16.703, 4.429, -5.22], [-2.088, 3.055, -5.22], [-12.527, 5.803, -3.132], [-14.615, 1.476, -3.132], [-8.351, 5.803, -3.132], [-10.439, 1.476, -3.132], [-4.176, 5.803, -3.132], [-6.264, 1.476, -3.132], [-16.703, 5.803, -3.132], [-2.088, 1.476, -3.132], [-12.527, 4.429, -1.044], [-14.615, 3.055, -1.044], [-8.351, 4.429, -1.044], [-10.439, 3.055, -1.044], [-4.176, 4.429, -1.044], [-6.264, 3.055, -1.044], [-16.703, 4.429, -1.044], [-2.088, 3.055, -1.044], [-12.527, 5.803, 1.044], [-14.615, 1.476, 1.044], [-8.351, 5.803, 1.044], [-10.439, 1.476, 1.044], [-4.176, 5.803, 1.044], [-6.264, 1.476, 1.044], [-16.703, 5.803, 1.044], [-2.088, 1.476, 1.044], [-12.527, 4.429, 3.132], [-14.615, 3.055, 3.132], [-8.351, 4.429, 3.132], [-10.439, 3.055, 3.132], [-4.176, 4.429, 3.132], [-6.264, 3.055, 3.132], [-16.703, 4.429, 3.132], [-2.088, 3.055, 3.132], [-12.527, 5.803, 5.22], [-14.615, 1.476, 5.22], [-8.351, 5.803, 5.22], [-10.439, 1.476, 5.22], [-4.176, 5.803, 5.22], [-6.264, 1.476, 5.22], [-16.703, 5.803, 5.22], [-2.088, 1.476, 5.22], [-0.004, 4.426, 7.284], [-4.186, 4.427, 7.307], [-12.521, 4.431, 7.309], [-8.358, 4.414, 7.328], [-2.106, 3.06, 7.3], [-14.604, 3.065, 7.302], [-6.271, 3.045, 7.31], [-10.438, 3.037, 7.315], [-0.013, 5.883, 9.291], [-4.178, 5.789, 9.401], [-12.551, 5.795, 9.403], [-8.347, 5.762, 9.438], [-6.277, 1.426, 9.381], [-2.114, 1.498, 9.399], [-14.613, 1.502, 9.403], [-10.436, 1.432, 9.401], [-0.02, 4.595, 11.366], [-14.702, 3.175, 11.416], [-2.039, 3.165, 11.416], [-4.188, 4.39, 11.469], [-10.451, 3.053, 11.44], [-12.562, 4.439, 11.487], [-6.229, 2.955, 11.474], [-8.318, 4.408, 11.582], [-1.609, 1.947, 13.71], [-10.491, 1.77, 13.729], [-15.311, 2.006, 13.729], [-12.452, 5.457, 13.789], [-16.696, 5.406, 13.772], [-4.556, 5.121, 13.825], [-6.048, 1.62, 13.778], [-7.216, 5.019, 13.921], [-9.867, 5.042, 14.001], [-3.043, 0.622, 15.861], [-8.51, 0.76, 15.89], [-14.166, 0.487, 15.896], [-0.194, 3.539, 15.887], [-11.326, 3.599, 15.911], [-5.789, 3.588, 15.935], [-2.994, 3.594, 16.023], [-14.119, 3.484, 16.114], [-8.557, 3.678, 16.172], [-11.359, 0.637, 16.312], [-0.242, 0.562, 16.381], [-5.774, 0.629, 16.52], [-1.624, 2.121, 18.146], [-9.95, 2.137, 18.165], [-12.759, 2.093, 18.156], [-15.51, 2.092, 18.157], [-1.635, 4.987, 18.161], [-12.748, 5.005, 18.176], [-4.347, 2.156, 18.18], [-15.508, 4.971, 18.172], [-9.945, 5.062, 18.175], [-4.36, 4.984, 18.193], [-7.192, 2.168, 18.205], [-7.203, 5.032, 18.213], [-5.779, 3.568, 20.35], [-8.565, 0.626, 20.326], [-11.349, 3.569, 20.317], [-14.133, 0.603, 20.295], [-0.212, 3.557, 20.319], [-2.995, 0.611, 20.306], [-5.776, 0.614, 20.417], [-8.566, 3.575, 20.441], [-11.348, 0.617, 20.413], [-14.132, 3.552, 20.428], [-0.214, 0.606, 20.398], [-2.991, 3.561, 20.433], [-7.168, 5.057, 22.454], [-9.954, 2.086, 22.447], [-12.739, 5.05, 22.438], [-15.526, 2.068, 22.437], [-1.6, 5.047, 22.444], [-4.388, 2.078, 22.452], [-4.386, 5.05, 22.452], [-7.169, 2.082, 22.454], [-9.957, 5.054, 22.448], [-12.737, 2.076, 22.438], [-15.525, 5.045, 22.437], [-1.603, 2.068, 22.444], [-5.773, 0.613, 24.486], [-8.559, 3.574, 24.463], [-11.344, 0.619, 24.469], [-14.126, 3.552, 24.445], [-0.206, 0.606, 24.48], [-2.992, 3.555, 24.466], [-5.776, 3.566, 24.591], [-8.562, 0.623, 24.599], [-11.343, 3.571, 24.564], [-14.127, 0.604, 24.577], [-0.208, 3.556, 24.553], [-2.992, 0.606, 24.589]]}, "structure_relaxed_in_r2scan": {"lattice_angstrom": [[0.0, 5.905, 0.0], [-16.703, 0.0, 0.0], [8.134, 0.079, 42.751]], "species": ["Al", "Al", "Al", "Al", "Al", "Al", "Al", "Al", "Al", "Al", "Al", "Al", "Al", "Al", "Al", "Al", "Al", "Al", "Zr", "Zr", "Zr", "Zr", "Zr", "Zr", "Ga", "Ga", "Ga", "Ga", "Ga", "Sb", "Ga", "Sb", "Sb", "Sb", "As", "As", "Ga", "As", "As", "Ga", "Ga", "Ga", "Ga", "Ga", "Ga", "Ga", "Sb", "Sb", "Sb", "Sb", "As", "Ga", "As", "Ga", "As", "Ga", "As", "Ga", "Ga", "Sb", "Ga", "Sb", "Ga", "Sb", "Ga", "Sb", "As", "Ga", "As", "Ga", "As", "Ga", "As", "Ga", "Ga", "Sb", "Ga", "Sb", "Ga", "Sb", "Ga", "Sb", "As", "Ga", "As", "Ga", "As", "Ga", "As", "Ga", "Ga", "Sb", "Ga", "Sb", "Ga", "Sb", "Ga", "Sb", "As", "As", "As", "As", "Ga", "Ga", "Ga", "Ga", "Ga", "Ga", "Ga", "Ga", "Sb", "Sb", "Sb", "Sb", "As", "Ga", "Ga", "As", "Ga", "As", "Ga", "As", "Sb", "Sb", "Sb", "Ga", "Ga", "Ga", "Sb", "Ga", "Ga", "Zr", "Zr", "Zr", "Zr", "Zr", "Zr", "Al", "Al", "Al", "Al", "Al", "Al", "Al", "Al", "Al", "Al", "Al", "Al", "Al", "Al", "Al", "Al", "Al", "Al", "Al", "Al", "Al", "Al", "Al", "Al", "Zr", "Zr", "Zr", "Zr", "Zr", "Zr", "Al", "Al", "Al", "Al", "Al", "Al", "Al", "Al", "Al", "Al", "Al", "Al", "Zr", "Zr", "Zr", "Zr", "Zr", "Zr", "Al", "Al", "Al", "Al", "Al", "Al"], "cartesian_positions_angstrom": [[-6.906, 4.871, -16.115], [-9.733, 4.88, -16.095], [-4.148, 4.892, -16.093], [-6.895, 2.015, -16.087], [-15.288, 4.923, -16.081], [-9.727, 2.025, -16.076], [-1.322, 4.915, -16.076], [-4.155, 2.031, -16.088], [-15.285, 2.032, -16.069], [-12.487, 4.912, -16.056], [-1.33, 2.093, -16.067], [-12.47, 1.983, -16.067], [-8.296, 0.457, -14.37], [-2.772, 0.56, -14.333], [-13.886, 0.546, -14.176], [-5.517, 3.414, -14.05], [0.07, 3.568, -13.925], [-11.072, 3.465, -13.984], [-2.727, 3.554, -13.804], [-5.538, 0.404, -13.812], [-8.288, 3.435, -13.816], [0.003, 0.632, -13.837], [-13.871, 3.473, -13.821], [-11.062, 0.475, -13.808], [-15.194, 5.183, -11.932], [-1.293, 4.96, -11.766], [-8.332, 5.322, -11.7], [-3.886, 5.376, -11.702], [-12.59, 4.943, -11.728], [-12.624, 1.811, -11.649], [-15.429, 1.952, -11.739], [-6.581, 1.924, -11.674], [-1.985, 1.738, -11.642], [-9.577, 1.946, -11.621], [-0.066, 4.566, -9.442], [-4.15, 4.428, -9.384], [-14.842, 2.9, -9.538], [-8.32, 4.552, -9.279], [-12.565, 4.26, -9.34], [-6.279, 3.158, -9.34], [-2.047, 3.053, -9.308], [-10.343, 3.119, -9.291], [-12.568, 5.775, -7.353], [-0.022, 5.839, -7.28], [-4.191, 5.782, -7.304], [-8.342, 5.876, -7.221], [-6.244, 1.493, -7.322], [-10.466, 1.446, -7.302], [-14.639, 1.482, -7.334], [-2.116, 1.453, -7.273], [-12.527, 4.429, -5.22], [-14.615, 3.055, -5.22], [-8.351, 4.429, -5.22], [-10.439, 3.055, -5.22], [-4.176, 4.429, -5.22], [-6.264, 3.055, -5.22], [-16.703, 4.429, -5.22], [-2.088, 3.055, -5.22], [-12.527, 5.803, -3.132], [-14.615, 1.476, -3.132], [-8.351, 5.803, -3.132], [-10.439, 1.476, -3.132], [-4.176, 5.803, -3.132], [-6.264, 1.476, -3.132], [-16.703, 5.803, -3.132], [-2.088, 1.476, -3.132], [-12.527, 4.429, -1.044], [-14.615, 3.055, -1.044], [-8.351, 4.429, -1.044], [-10.439, 3.055, -1.044], [-4.176, 4.429, -1.044], [-6.264, 3.055, -1.044], [-16.703, 4.429, -1.044], [-2.088, 3.055, -1.044], [-12.527, 5.803, 1.044], [-14.615, 1.476, 1.044], [-8.351, 5.803, 1.044], [-10.439, 1.476, 1.044], [-4.176, 5.803, 1.044], [-6.264, 1.476, 1.044], [-16.703, 5.803, 1.044], [-2.088, 1.476, 1.044], [-12.527, 4.429, 3.132], [-14.615, 3.055, 3.132], [-8.351, 4.429, 3.132], [-10.439, 3.055, 3.132], [-4.176, 4.429, 3.132], [-6.264, 3.055, 3.132], [-16.703, 4.429, 3.132], [-2.088, 3.055, 3.132], [-12.527, 5.803, 5.22], [-14.615, 1.476, 5.22], [-8.351, 5.803, 5.22], [-10.439, 1.476, 5.22], [-4.176, 5.803, 5.22], [-6.264, 1.476, 5.22], [-16.703, 5.803, 5.22], [-2.088, 1.476, 5.22], [-0.025, 4.43, 7.293], [-4.2, 4.438, 7.303], [-12.55, 4.439, 7.303], [-8.377, 4.426, 7.321], [-2.122, 3.059, 7.313], [-14.63, 3.061, 7.315], [-6.284, 3.061, 7.305], [-10.466, 3.058, 7.306], [-0.043, 5.88, 9.312], [-4.2, 5.79, 9.402], [-12.586, 5.795, 9.397], [-8.39, 5.826, 9.399], [-6.292, 1.453, 9.376], [-2.144, 1.505, 9.422], [-14.646, 1.506, 9.425], [-10.49, 1.461, 9.388], [-0.067, 4.587, 11.398], [-14.741, 3.165, 11.455], [-2.098, 3.163, 11.454], [-4.256, 4.427, 11.478], [-10.473, 3.066, 11.439], [-12.588, 4.445, 11.479], [-6.356, 3.035, 11.436], [-8.404, 4.52, 11.561], [-1.708, 1.952, 13.775], [-10.463, 1.807, 13.751], [-15.249, 1.992, 13.788], [-12.438, 5.515, 13.766], [-16.785, 5.431, 13.812], [-4.53, 5.407, 13.78], [-6.396, 1.77, 13.756], [-7.128, 5.026, 13.918], [-9.859, 5.029, 13.953], [-2.924, 0.484, 15.885], [-8.498, 0.737, 15.884], [-14.11, 0.454, 15.893], [-0.159, 3.489, 15.908], [-11.296, 3.603, 15.899], [-5.74, 3.606, 15.913], [-2.945, 3.488, 16.056], [-14.085, 3.467, 16.11], [-8.512, 3.675, 16.155], [-11.313, 0.621, 16.379], [-0.166, 0.51, 16.459], [-5.713, 0.618, 16.419], [-1.585, 2.088, 18.16], [-9.9, 2.125, 18.165], [-12.719, 2.077, 18.161], [-15.46, 2.084, 18.171], [-1.579, 4.931, 18.19], [-12.709, 4.968, 18.173], [-4.318, 2.1, 18.16], [-15.464, 4.933, 18.197], [-9.894, 5.021, 18.184], [-4.324, 4.957, 18.17], [-7.14, 2.13, 18.172], [-7.146, 5.012, 18.188], [-5.748, 3.537, 20.3], [-8.522, 0.598, 20.303], [-11.3, 3.538, 20.299], [-14.093, 0.582, 20.274], [-0.174, 3.536, 20.31], [-2.957, 0.582, 20.272], [-5.736, 0.581, 20.372], [-8.525, 3.547, 20.398], [-11.309, 0.583, 20.373], [-14.086, 3.534, 20.404], [-0.175, 0.591, 20.371], [-2.961, 3.534, 20.405], [-7.14, 5.036, 22.421], [-9.908, 2.044, 22.425], [-12.697, 5.025, 22.421], [-15.501, 2.065, 22.419], [-1.566, 5.023, 22.424], [-4.357, 2.049, 22.426], [-4.358, 5.021, 22.424], [-7.142, 2.045, 22.423], [-9.909, 5.042, 22.424], [-12.7, 2.047, 22.421], [-15.496, 5.023, 22.417], [-1.561, 2.06, 22.423], [-5.743, 0.578, 24.468], [-8.528, 3.55, 24.442], [-11.314, 0.584, 24.472], [-14.095, 3.539, 24.43], [-0.178, 0.589, 24.467], [-2.965, 3.535, 24.444], [-5.749, 3.534, 24.565], [-8.526, 0.598, 24.562], [-11.306, 3.542, 24.539], [-14.099, 0.588, 24.556], [-0.182, 3.54, 24.527], [-2.964, 0.583, 24.57]]}}], "notes_on_the_results": {"notes": ["at electron barriers under 0.19 eV the Fermi level is inside r²SCAN's own conduction band, whose electrons may hold the barrier up", "the search could add or remove atoms at the chemical potentials given, as if from a reservoir, and the interface energy includes what that gained; had the two crystals been their only source, with pure elements left over or the alloy's proportions shifted, the same cells would give 1.20 J/m², or less if those elements reacted in turn"]}, "run_times": ["structure search with the learned potential PET-MAD, 3 runs (191 to 193 atoms): 1,025 to 1,102 s each on 16 vCPUs (AMD EPYC).", "r²SCAN relaxation in our DFT code, 2 runs (191 to 192 atoms): 241 to 559 s each on 16 vCPUs (AMD EPYC).", "r²SCAN single point in our DFT code (192 atoms): 170 s on 60 vCPUs (AMD EPYC).", "r²SCAN single point in our DFT code (191 atoms): 96 s on 60 vCPUs (AMD EPYC)."]}